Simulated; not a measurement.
{"formula": "FeAl2SnO6", "space_group": "P1", "property": "relaxed structure and formation energy", "method": {"name": "r²SCAN+U (U = 2.5 eV on Fe)", "program": "dft", "known_error": "On oxides and halides with a U in our tests, it missed measured formation enthalpies by 0.03 eV per atom and volumes by 1% on average. Its competing phases and elements may have used one too. Put on one zero, their energies agreed within 0.13 meV per atom in nine of ten, but about one magnetic run in fifty ended in another state."}, "notes": ["A learned potential took the relaxation's first steps, and DFT finished it. No distortion of lower symmetry was looked for, except any that an order of spins or orbitals brings, so the crystal may be unstable against one.", "The values with spin–orbit coupling rest on a further run, with no atom moved and the spins started along c. All the others leave it out.", "The hull is built from a list of measured and predicted phases of these elements, in the same method. Most of those were relaxed by a learned potential and then loosely by DFT, which in a few left the potential's cell as it was.", "The energies of the metals with a U, and of O₂, F₂ and Cl₂, each have a shift that is fitted to measured formation enthalpies.", "A label such as Al1 counts that element's sites, in the structure's order.", "Our list of phases has no other structure of this formula, so none was compared.", "Its gap is called direct or indirect in the zone of the magnetic cell, which is twice as large as the crystal's primitive cell and folds its bands.", "In our tests on oxides, the gap in r²SCAN with a U missed measured ones by 0.5 eV on average, and was about as often too wide as too narrow.", "r²SCAN+U can choose the wrong magnetic order, or give one to a crystal that really has none."], "caution": "Some of these results are doubtful; see the notes after them.", "structure": {"cell": {"a": 5.034, "b": 5.062, "c": 5.322, "alpha": 117.78, "beta": 90.49, "gamma": 119.8}, "sites": [["Fe", "1a", 0, 0, 0], ["Al", "1a", 0.2206, 0.4342, 0.6487], ["Al", "1a", 0.7217, 0.4351, 0.1446], ["Sn", "1a", 0.5108, 0.0137, 0.5177], ["O", "1a", 0.0894, 0.529, 0.3589], ["O", "1a", 0.3554, 0.2827, 0.8505], ["O", "1a", 0.4416, 0.2719, 0.3512], ["O", "1a", 0.578, 0.9151, 0.8521], ["O", "1a", 0.8375, 0.9157, 0.3586], ["O", "1a", 0.9405, 0.5031, 0.8501]], "relaxed_in": "r²SCAN+U (U = 2.5 eV on Fe)", "before_relaxation": {"source": "a calculated one from the Alexandria database", "space_group": "P1", "cell": {"a": 5.092, "b": 5.114, "c": 5.382, "alpha": 117.77, "beta": 90.42, "gamma": 119.78}, "sites": [["Fe", "1a", 0, 0, 0], ["Al", "1a", 0.2188, 0.4339, 0.6484], ["Al", "1a", 0.7195, 0.4327, 0.1415], ["Sn", "1a", 0.5083, 0.0113, 0.5149], ["O", "1a", 0.086, 0.5253, 0.3555], ["O", "1a", 0.3524, 0.2818, 0.849], ["O", "1a", 0.4399, 0.2713, 0.3489], ["O", "1a", 0.5744, 0.9127, 0.8495], ["O", "1a", 0.8364, 0.9141, 0.3552], ["O", "1a", 0.9376, 0.5017, 0.8475]]}}, "values": {"formation_energy_eV_per_atom": -2.512, "energy_above_hull_meV_per_atom": 80, "band_gap_eV": 1.55, "gap_is_direct": true, "least_direct_gap_eV": 1.55, "density_g_per_cm3": 5.45, "volume_Å3_per_atom": 9.89, "magnetic_order": "antiferromagnetic", "kind_of_order_is_decided_in_this_method": true, "net_moment_μB_per_formula_unit": 0.0, "formation_energy_with_spin_orbit_eV_per_atom": -2.51, "band_gap_with_spin_orbit_eV": 1.55, "dimensions_of_bonding": 3, "is_polar": true, "nearest_neighbours_Å": {"Al–O": 1.85, "Fe–O": 2.02, "Sn–O": 2.02}, "neighbours": {"Fe": "6 O at 2.02 to 2.25 Å [FeO₆ octahedron, uneven bonds, angles 74 to 111°]", "Al1 and Al2": "6 O at 1.85 to 2.04 Å [AlO₆ octahedron, uneven bonds, angles 81 to 99°]", "Sn": "6 O at 2.02 to 2.12 Å [SnO₆ octahedron, angles 75 to 108°]", "O1, O2, O3, O4, O5 and O6": "2 Al at 1.85 to 2.04 Å, 1 Sn at 2.02 to 2.12 Å and 1 Fe at 2.02 to 2.25 Å"}, "shortest_distances_of_other_pairs_Å": {"Al–Sn": 2.8, "Fe–Al": 2.9, "Fe–Sn": 3.59, "Al–Al": 3.63}, "lowest_mixture_of_other_formulas": [{"formula": "FeAl2O4", "space_group": "I4_1/amd", "share_of_atoms": 0.7, "formation_energy_eV_per_atom": -2.86, "structure_is_from": "the Materials Project"}, {"formula": "SnO2", "space_group": "P4_2/mnm", "share_of_atoms": 0.3, "formation_energy_eV_per_atom": -1.968, "structure_is_from": "the Materials Project"}], "energy_above_that_mixture_meV_per_atom": 80}, "notes_on_the_results": {"notes": ["The lowest orders that were compared lie within 1 meV per magnetic atom of each other, so in this method the crystal would order only below about 10 K, if at all, unless other pairs of spins couple more strongly.", "Through its 6 O, Fe shares a face with 1 Al, edges with 3 Al, and corners with 3 Al and 6 Sn. Through its 6 O, Al1 shares a face with 1 Fe, edges with 3 Sn, and corners with 3 Fe and 6 Al (Al–O–Al 140 to 145°). Through its 6 O, Al2 shares a face with 1 Sn, edges with 3 Fe, and corners with 6 Al (Al–O–Al 140 to 145°) and 3 Sn. Through its 6 O, Sn shares a face with 1 Al, edges with 3 Al, and corners with 6 Fe and 3 Al.", "The formation energy is relative to Fe's fitted energy, fcc Al, grey Sn and O₂'s fitted energy.", "Occupations of the d shells' natural orbitals, out of 1 for each spin, with U = 2.5 eV on Fe: Fe, majority 1.00 × 3, 0.99 × 2 and minority 0.98, 0.12, 0.08, 0.04, 0.03.", "The electrons with a U may settle in several states, and this is the lowest that a search found in this cell."]}, "run_times": {"relaxation_and_ground_state": ["The learned potential PET-OMat, first guess at the structure, which DFT may not use (10 atoms): 21 s on 4 vCPUs (AMD EPYC).", "r²SCAN+U single point, 15 runs: from 13 s (10 atoms, 5×5×5 k-mesh, light settings) to 1.9 min (10 atoms, 5×5×5 k-mesh, spin-polarised) on 4 vCPUs (AMD EPYC), summing to 8.1 min.", "r²SCAN+U single point, 7 runs (20 atoms, spin-polarised, light settings): from 12 s to 19 s (both of those: 60 k-points) on 16 vCPUs (AMD EPYC), summing to 1.8 min.", "r²SCAN+U search for the lowest filling of the orbitals, 2 runs (spin-polarised, light settings): 25 s (20 atoms, 18 k-points) and 46 s (10 atoms, 3×3×3 k-mesh) on 4 vCPUs (AMD EPYC).", "r²SCAN+U relaxation, 5 runs: from 19 s (10 atoms, 5×5×5 k-mesh, 8 steps) to 68 s (20 atoms, 240 k-points, spin-polarised, 2 steps) on 16 vCPUs, summing to 3.5 min.", "r²SCAN+U single point with band energies, 3 runs (20 atoms, spin-polarised): from 13 s (32 k-points, bands at 15 k-points) to 59 s (240 k-points, bands at 133 k-points) on 16 vCPUs (AMD EPYC), summing to 1.9 min.", "r²SCAN+U+SOC single point with band energies (20 atoms, 32 k-points, bands at 15 k-points): 82 s on 16 vCPUs (Intel Xeon).", "Together these used 2.9 vCPU-hours."]}}